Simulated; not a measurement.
{"film": "hydrogenated amorphous silicon nitride (SiN:H) with 20% H", "guest": "Rb", "method": "Plane-wave PAW DFT in our DFT code, at Γ, in fixed periodic cells with one added atom of the guest. Many starts were proposed by a learned potential, and r²SCAN found every structure here, with a cutoff of 330 eV, coarse grids and a held total spin. Energies are single points at those structures, with a free spin and the program's search for lower electronic states, in r²SCAN, r²SCAN+rVV10 and PBEsol at 570 eV, and in HSE06 and DD-PBE0 at 510 eV. (The cutoffs are smooth, and the program's warnings quote their upper ends, 10% higher.) Another method may prefer another site, spin or path than r²SCAN's. DD-PBE0 is PBE0 with 1/ε∞ of exact exchange, here 0.28. A full shell with a wide gap was tested for a magnetic state only in r²SCAN. There is no spin–orbit coupling, and no thermal or zero-point term. A cell's highest filled and lowest empty Kohn–Sham levels are given where they lie at the guest, shifted for its images, which can put them outside the gap.", "cells": "The film is modelled by 5 periodic cells, with no surface, which were chosen from 12 for a low energy and a wide gap. Each was built from chosen groups, with no dangling bond, by Wooten, Winer and Weaire's bond switching on our own rough springs, at a chosen 2.5 g/cm³, so its chemistry is assumed, and a deposited film has more defects. The learned potential PET-MAD-S 1.6 then relaxed each, with or without a brief anneal, and kept whichever of 40 or more local disturbances lowered it, and r²SCAN+rVV10 relaxed it to zero stress. This record uses 4 of them. Once relaxed, the fourth has one twofold N.", "check_against_measurements": "We found no measured energy of solution or charge level to check these against. Ten ions' bonds in silica, two silicate glasses and As₂Se₃ were a mean of 3.7% from those in X-ray absorption, and mostly too long, which missed our mark of 3%. The measured ions have compensating charges nearby, which these lack, and six are in a glass of another composition.", "known_errors": "Cells scatter by a median 0.14 eV, and in 10 trials another seed's first search moved the stablest energy by a mean of 0.15 eV (each about 6% of a typical one), and at worst by 0.65 eV. In cells four times as large, 9 energies at charge +1 moved by a mean of 0.02 eV (about 1%), 16 at +2 by 0.10 eV (2%), and 10 at higher charges by 0.25 eV (5%), and at worst by 0.53 eV. About a tenth of charged sites have a potential that is centred away from the guest, and can be further off. VASP's r²SCAN, at the same structures, differed from 21 energies of solution by a mean of 0.04 eV (1.5%). A search twice as hard found a site over 0.1 eV lower for 16 of 81 charges, and ended that much higher for 3. Real films have rarer and deeper sites, and other defects, than a few small cells do, and their density may differ.", "film_alone": {"atoms_in_a_cell": {"Si": 44, "N": 62, "H": 26}, "density_g_per_cm3": 2.55, "r²SCAN_permittivity_at_Γ_as_a_median_of_three_cells": {"static": 6.71, "optical": 3.53}, "gap_at_Γ_eV": {"r²SCAN": 4.3, "r²SCAN+rVV10": 4.19, "PBEsol": 3.71, "HSE06": 5.17, "DD-PBE0": 6.19}, "flaws_summed_over_these_cells": {"N with 4 bonds": 1, "N with 2 bonds": 1}}, "definitions": "An energy of solution is that of moving one atom from its own crystal (bcc Rb, relaxed in each semilocal method on a dense mesh), or from the vacuum, to the lowest site found in a cell. Any electrons go to or from the middle of that method's gap. A real contact sets another Fermi level, and each eV higher adds the charge × 1 eV, so a negative energy needn't mean that the metal dissolves. A charge is the whole cell's, and needn't be the guest's oxidation state. Its images are corrected by Kumagai and Oba's scheme. Charges from 0 to +1 were tried. A learned potential relaxed over 100 starts in a cell, in its voids and its bonds, and at each charge r²SCAN relaxed the lowest few and some others. In cell 3 r²SCAN also started from low sites found there for La, Ba and Cs. In cell 4 r²SCAN also started from low sites found there for Ba. The guest replaces no atom, so a slow reaction with the film could end lower. A charge has values only if r²SCAN leaves no loose electron, hole or spin in the film in at least half of the cells, though the film's own bonds may take up or give a pair of electrons. A level under 0 or over the gap lies in a band. Two of the film's atoms count as bonded up to 0.33 Å over their covalent radii's sum, unless both are Si, Ge, B or P and they share two or more N, O or C neighbours. A bond is listed as broken or made only if their distance also changes by over 0.5 Å, and a metal's contacts with metals, Si or Ge aren't listed.", "stablest_charge_at_mid-gap": {"r²SCAN": "+1", "r²SCAN+rVV10": "+1", "PBEsol": "+1", "HSE06": "+1", "DD-PBE0": "+1"}, "its_mean_energy_of_solution_eV": {"from_its_crystal": {"r²SCAN": -0.95, "r²SCAN+rVV10": -1.25, "PBEsol": -0.94}, "from_the_free_atom": {"r²SCAN": -1.69, "r²SCAN+rVV10": -2.08, "PBEsol": -1.77, "HSE06": -1.64, "DD-PBE0": -1.73}}, "references'_moments_μB": {"the_free_atom": 1.0}, "methods_agree_on": {"the_sign_from_its_crystal": true, "the_sign_from_the_free_atom": true}, "by_charge": {"+1": {"mean_from_its_crystal_eV": {"r²SCAN": -0.95, "r²SCAN+rVV10": -1.25, "PBEsol": -0.94}, "mean_from_the_free_atom_eV": {"r²SCAN": -1.69, "r²SCAN+rVV10": -2.08, "PBEsol": -1.77, "HSE06": -1.64, "DD-PBE0": -1.73}, "r²SCAN_lowest_sites": {"cell 1": {"from_its_crystal_eV": -0.86, "charge_correction_in_that_eV": 0.3, "film's_bonds_changed": "none", "neighbours_Å": "H 2.65, H 2.72, N 2.79, H 2.88, N 2.91, N 2.98, N 3.30, N 3.49", "guest's_Bader_charge_e": 0.85, "cell's_moment_μB": 0, "atoms_within_3.6_Å_of_the_guest_xyz": "H 1.81 0.47 1.88; H 0.34 0.14 -2.70; N 0.38 -2.65 0.80; H -2.24 -1.53 0.97; N -2.02 1.24 -1.70; N -1.32 2.60 0.61; H -0.52 -2.76 1.26; H 2.54 1.49 -1.02; N 0.65 1.11 -2.85; H -0.59 3.11 0.14; N 3.18 -0.89 0.10; H -3.01 0.55 1.34; Si -2.66 2.13 -0.35; Si 2.91 -0.51 1.79; Si -0.81 2.02 -2.69; N -0.93 -2.89 -1.73; Si 0.47 -3.40 -0.76; H 2.69 2.15 0.70"}, "cell 2": {"from_its_crystal_eV": -0.78, "charge_correction_in_that_eV": 0.29, "film's_bonds_changed": "none", "neighbours_Å": "H 2.59, N 2.74, N 2.77, N 2.80, N 2.88, N 3.06, N 3.07, N 3.20, N 3.24, N 3.33", "guest's_Bader_charge_e": 0.81, "cell's_moment_μB": 0, "atoms_within_3.6_Å_of_the_guest_xyz": "H 1.82 0.53 -1.76; N -2.64 -0.72 0.10; N 0.77 2.66 -0.23; N 2.24 -1.30 -1.07; N -1.03 -1.72 2.07; N 1.34 1.13 -2.42; N 2.36 0.99 1.68; N -2.37 1.88 0.53; N 1.88 -1.76 1.90; N -2.39 0.70 -2.08; Si 1.57 2.50 1.34; N 0.32 -3.09 -1.19; Si -3.08 0.50 1.24; Si -2.43 -2.13 1.04; Si 1.31 -2.16 -2.28; Si -2.89 -0.87 -1.60; H 3.15 1.02 1.02; Si 2.80 -2.06 0.44; H 3.08 -0.87 -1.45; Si -2.64 2.13 -1.18"}, "cell 3": {"from_its_crystal_eV": -0.88, "charge_correction_in_that_eV": 0.27, "film's_bonds_changed": {"broken": {"Si–N": 4}, "made": {"Si–N": 4}}, "neighbours_Å": "H 2.38, H 2.60, H 2.71, H 2.97, N 2.99, N 3.03, N 3.16", "guest's_Bader_charge_e": 0.85, "cell's_moment_μB": 0, "atoms_within_3.6_Å_of_the_guest_xyz": "H 1.46 -1.88 -0.20; H -1.10 -0.12 2.35; H 1.43 1.39 -1.83; N 1.69 2.10 -1.14; H -0.14 -1.83 -2.33; N -2.75 1.16 -0.07; N -2.57 -1.20 -1.05; H 0.74 0.48 2.97; N -0.78 3.06 0.01; Si -2.86 0.33 -1.65; H -1.11 0.03 -3.14; Si -1.99 -1.30 2.44; H -0.54 3.28 0.98; N -1.35 -2.72 1.66; Si 0.49 3.38 -1.08; N -1.84 0.73 -3.00"}, "cell 4": {"from_its_crystal_eV": -1.26, "charge_correction_in_that_eV": 0.29, "film's_bonds_changed": "none", "neighbours_Å": "N 2.71, N 2.88, N 2.96, N 2.99, N 3.03, N 3.14, N 3.22, N 3.29, N 3.32", "guest's_Bader_charge_e": 0.83, "cell's_moment_μB": 0, "atoms_within_3.6_Å_of_the_guest_xyz": "N 1.71 -1.48 -1.49; N 0.28 -2.69 1.01; N 0.44 2.21 -1.92; N -1.25 2.67 0.45; N -2.85 0.57 -0.85; H 0.10 1.54 -2.61; N 3.06 -0.21 0.69; H 2.10 2.23 0.77; N -0.45 1.42 2.85; Si 0.38 -1.94 2.58; H -0.67 -3.05 0.98; Si -2.74 1.75 0.46; N 1.54 -0.64 2.83; N -1.23 -1.20 2.84; H -3.32 -0.26 -0.51; Si 3.06 -1.47 -0.48; N -2.86 0.68 1.77; H -1.49 0.09 -3.11; Si -0.91 3.09 -1.25; Si 3.23 1.44 0.25; Si -1.80 0.40 3.05"}}}}, "charges_with_no_value": {"0": "In r²SCAN an electron lies in the film, away from the guest, in most or all of the cells."}, "doubts": ["Some of these results are doubtful; see the notes after them."], "notes_on_the_results": {"doubts": ["At charge +1 in cell 4, the guest binds to or undoes a flaw of the cell's own (N with 2 bonds), which may hold some of the charge, and may be rarer in a real film."]}, "run_times": ["the guest's starting places, by geometry alone, 4 runs: 25 to 33 s each on 4 vCPUs (Intel Xeon).", "relaxations with a learned potential, and not DFT, 16 runs (133 atoms): 7 to 45 s each on one shared H100.", "relaxations at each charge, in r²SCAN at the searches' cutoff, in our DFT code, 4 runs (133 atoms): 611 to 1,469 s each on 8 vCPUs (AMD EPYC 9755, Intel Xeon).", "single points in r²SCAN, then r²SCAN+rVV10, then PBEsol, with the search for lower states, in our DFT code, 8 runs (132 to 133 atoms): 40 to 209 s each on 8 vCPUs (AMD EPYC, Intel Xeon).", "single points in HSE06, then DD-PBE0, with the search for lower states, in our DFT code, 4 runs (132 atoms): 13 to 18 s each on one H200.", "relaxations of the film with the guest taken out, in r²SCAN at the searches' cutoff, in our DFT code, 5 runs (132 atoms): 63 to 204 s each on 4 vCPUs (Intel Xeon).", "single points in HSE06, then DD-PBE0, with the search for lower states, in our DFT code, 3 runs (133 atoms): 14 to 16 s each on one H100.", "single points in HSE06, then DD-PBE0, with the search for lower states, in our DFT code (133 atoms): 272 s on 16 vCPUs (Intel Xeon).", "relaxations at each charge, in r²SCAN at the searches' cutoff, in our DFT code, 3 runs (133 atoms): 7 to 270 s each on 4 vCPUs (AMD EPYC 9755, Intel Xeon).", "single points in r²SCAN, with the search for lower states, in our DFT code, 2 runs (132 atoms): 54 to 58 s each on 8 vCPUs (AMD EPYC).", "the free atom in r²SCAN, in our DFT code (1 atoms): 24 s on 8 vCPUs (AMD EPYC).", "the free atom in r²SCAN+rVV10, in our DFT code (1 atoms): 31 s on 8 vCPUs (AMD EPYC).", "the free atom in PBEsol, in our DFT code (1 atoms): 10 s on 8 vCPUs (AMD EPYC).", "the free atom in HSE06, in our DFT code (1 atoms): 27 s on 8 vCPUs (AMD EPYC).", "the free atom in DD-PBE0, in our DFT code (1 atoms): 80 s on 8 vCPUs (Intel Xeon).", "the guest's own crystal, relaxed in r²SCAN, in our DFT code (1 atoms): 12 s on 8 vCPUs (AMD EPYC).", "the guest's own crystal, relaxed in r²SCAN+rVV10, in our DFT code (1 atoms): 15 s on 8 vCPUs (AMD EPYC).", "the guest's own crystal, relaxed in PBEsol, in our DFT code (1 atoms): 9 s on 8 vCPUs (AMD EPYC)."]}